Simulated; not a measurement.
{"material": "amorphous Si₉₄B₆ oxynitride with 35% N", "nominal_atomic_percent": {"B": 2.24, "N": 21.92, "O": 40.72, "Si": 35.12}, "how_its_cells_were_made": "The learned potential PET-MAD-S 1.6 cooled 6 melts of about 101 atoms (starting temperature 4200 to 4500 K) at 110 to 120 K/ps, with its pressure corrected to DFT's, to 45% of their starting temperature, and then to 300 K in a few ps. VASP, in r²SCAN+rVV10 without spin, then relaxed each glass's atoms and volume at 0 K. Springs kept the hot anions from pairing. So fast a quench leaves more disorder than a real glass has, and the composition may really crystallise or unmix.", "cell": "Number 2 of 6. One cell's values scatter about the glass's.", "atoms_in_the_cell": {"B": 2, "N": 22, "O": 42, "Si": 36}, "structure": {"method": "A learned potential's quench, last relaxed in r²SCAN+rVV10 by our DFT code.", "cubic_cell_side_angstrom": 11.034, "positions_angstrom": {"B": [[7.36, 6.06, 0.07], [5.1, 2.71, 9.62]], "N": [[11.03, 9.82, 2.0], [7.68, 9.87, 9.04], [1.47, 0.81, 1.03], [5.26, 2.24, 8.24], [3.7, 7.19, 7.61], [2.01, 6.32, 5.5], [6.33, 3.74, 4.95], [6.04, 10.2, 1.04], [2.19, 4.28, 1.03], [9.13, 0.77, 7.47], [4.3, 2.02, 5.97], [10.76, 3.33, 10.82], [10.05, 0.79, 0.39], [5.84, 2.3, 10.88], [3.49, 6.26, 2.41], [7.13, 7.47, 0.51], [1.58, 7.99, 1.24], [5.18, 8.93, 9.68], [9.82, 8.1, 0.15], [3.94, 4.47, 6.47], [10.77, 1.62, 3.11], [4.01, 3.65, 9.51]], "O": [[6.89, 1.25, 5.92], [6.2, 3.49, 2.29], [6.03, 5.95, 3.17], [3.97, 3.87, 3.65], [9.12, 6.91, 2.42], [2.19, 2.58, 7.49], [9.17, 0.12, 4.67], [3.15, 9.89, 0.29], [8.06, 3.29, 7.21], [8.61, 5.73, 10.66], [1.02, 8.27, 3.98], [7.83, 9.75, 6.37], [4.62, 7.74, 0.97], [3.12, 6.2, 10.58], [1.04, 1.43, 9.45], [6.5, 5.0, 0.23], [6.69, 10.63, 3.97], [1.6, 4.28, 9.4], [10.7, 2.97, 8.02], [4.58, 0.37, 10.01], [8.28, 4.73, 3.42], [5.39, 10.64, 7.4], [8.1, 9.22, 2.29], [8.27, 2.95, 0.99], [1.19, 7.88, 8.49], [8.93, 2.63, 4.88], [10.84, 7.6, 6.27], [10.51, 4.67, 2.04], [9.95, 6.77, 8.71], [2.93, 9.79, 8.59], [10.53, 5.78, 4.37], [2.09, 8.96, 6.29], [2.63, 10.08, 2.8], [5.62, 8.44, 3.13], [0.65, 4.1, 6.0], [0.21, 1.55, 5.77], [10.05, 9.34, 7.95], [0.21, 5.9, 10.92], [0.61, 9.91, 10.31], [8.65, 2.43, 9.61], [1.57, 4.48, 3.56], [4.18, 0.94, 1.57]], "Si": [[2.88, 4.57, 10.42], [5.89, 8.64, 0.17], [0.43, 4.52, 0.77], [2.96, 7.04, 0.93], [0.61, 3.01, 9.44], [9.39, 2.32, 0.03], [1.21, 7.86, 5.5], [0.56, 0.47, 10.66], [2.57, 8.42, 7.77], [9.62, 5.53, 3.06], [3.81, 3.09, 7.6], [10.96, 0.56, 1.91], [8.72, 10.25, 7.77], [0.78, 2.69, 6.7], [5.03, 7.03, 2.54], [2.86, 11.03, 1.48], [8.6, 8.0, 1.36], [7.71, 10.86, 5.23], [5.41, 1.19, 6.92], [2.89, 4.63, 2.65], [0.92, 5.16, 4.84], [3.28, 6.02, 6.59], [4.59, 3.47, 5.14], [6.59, 9.7, 2.65], [3.82, 9.98, 9.88], [10.73, 7.92, 7.86], [7.59, 2.86, 5.72], [1.37, 9.05, 2.65], [0.22, 8.93, 0.52], [10.08, 1.48, 4.56], [6.16, 9.8, 8.58], [9.01, 2.24, 8.07], [5.31, 0.72, 0.41], [9.93, 6.61, 10.31], [6.71, 4.49, 3.45], [6.73, 3.44, 0.76]]}}, "density": {"method": "The volume that VASP's r²SCAN+rVV10 gave after the learned potential's quench.", "known_error": "It was 4% from the measured density (root mean square) in 45 oxide glasses and dense films.", "g_per_cm3": 2.49}, "thermal_conductivity": {"method": "Calculated by the harmonic theory of Allen and Feldman, in r²SCAN+rVV10 without spin, by our plane-wave PAW DFT code. That relaxed the cell's atoms again at its volume, to 0.003 eV/Å, and found its force constants by perturbation theory, at 500 eV and Γ. They were interpolated to 4×4×4 wavevectors, with the long-ranged forces of the Born charges. A mode's diffusivity sums its couplings to the others by the heat flux, and we gave that sum's delta function a Gaussian's standard deviation of 1.6 meV, which is four spacings of the lower half of the modes. The modes have Bose–Einstein statistics, and the structure is frozen at every temperature. Anharmonicity, the long free paths of sound waves, any electrons' heat and a film's interfaces are left out.", "known_error": "It usually reads low, and it failed its check on films. For about 55 bulk oxide glasses at room temperature, it gave a median 0.8 of the measured value, and 0.65 to 1.1 for eight in ten. About a quarter of those were measured as diffusivities, which we multiplied by our own heat capacities. For 19 oxide and nitride films the median was 0.8 too, but that range was 0.5 to 1.6, and it predicted the changes between one laboratory's films no better than assuming none. In–Zn and In–Ga–Zn oxides read 0.45 to 0.75, and no oxide of Hf or Zr could be checked. Other temperatures are nearly unchecked, and the cold values can be much lower still, as Si₃N₄'s was at 100 K.", "at_300_k_w_per_m_k": 0.959, "along_x_y_and_z_at_300_k_w_per_m_k": [0.985, 0.874, 1.02], "by_temperature_w_per_m_k": {"100 K": 0.408, "150 K": 0.611, "200 K": 0.76, "250 K": 0.873, "300 K": 0.959, "400 K": 1.08, "500 K": 1.15, "600 K": 1.2}}, "dielectric_response": {"method": "Perturbation theory in r²SCAN+rVV10 by our DFT code, on a shifted 2×2×2 mesh, with the ions' part from the harmonic modes at Γ. One soft mode can dominate that part in a cell.", "known_error": "These weren't themselves checked against measurements. In 356 oxide cells both constants were a median 2% above those of a method in VASP, whose static constant erred by about 25% against measured oxides. That one was 1.6 to 1.8 times too high for five of nine films with much La or Zr, and only 0.4 to 0.6 of the four highest measured constants, those of Nb₂O₅, SrTa₂O₆, LaLuO₃ and a bismuth borate.", "electronic_dielectric_constant": 2.74, "static_dielectric_constant": 5.41, "mean_born_charges_e": {"B": 2.13, "N": -2.01, "O": -1.76, "Si": 3.17}}, "run_times": ["r²SCAN+rVV10 relaxation, perturbation theory with a field and Allen–Feldman sums in our DFT code (102 atoms): 440 s on 16 vCPUs (AMD EPYC)."]}